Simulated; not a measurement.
{"formula": "YMg2Ti3S8", "space_group": "R-3m", "property": "band gap", "method": {"name": "HSE06, without phonons or spin–orbit coupling", "program": "dft", "known_error": "In our tests on 44 magnetic insulators of 3d metals, HSE06 missed the measured gap, mostly an edge of absorption, by 0.7 eV on average, and was usually too wide."}, "notes": ["Whether the gap is direct is judged in the zone of the magnetic cell, which is twice as large as the crystal's primitive cell and folds its bands.", "HSE06 can hold up moments and open a false gap in a compound that is really a metal, as many with one d electron or a mixed valence are.", "The remaining notes are on the crystal's structure and ground state.", "r²SCAN can choose the wrong magnetic order, or give one to a crystal that really has none."], "caution": "The crystal's structure or ground state is in some doubt; see the notes after the results.", "values": {"band_gap_eV": 1.66, "gap_type": "indirect", "least_direct_gap_eV": 1.9, "sizes_of_the_largest_moments_within_atomic_spheres_μB": {"Ti": 0.83}}, "structure": {"cell": {"a": 7.385, "c": 18.716}, "sites": [["Y", "3a", 0, 0, 0], ["Mg", "6c", 0, 0, 0.3719], ["Ti", "9d", 0.5, 0, 0.5], ["S", "6c", 0, 0, 0.2402], ["S", "18h", 0.1604, 0.8396, 0.0931]], "relaxed_in": "r²SCAN", "starting_structure": "a calculated one from the Materials Project"}, "ground_state": {"method": "r²SCAN", "program": "dft", "energy_above_hull_meV_per_atom": 71, "band_gap_eV": 0.2, "magnetic_order": "antiferromagnetic"}, "notes_on_the_results": {"notes": ["The remaining notes are on the crystal's structure and ground state.", "Calculated moments can open a gap as narrow as this crystal's in one that is really a metal, as r²SCAN's do in TaSe₂, though a real gap may also be wider."]}, "run_times": {"this_property": ["HSE06 single point with band energies, 3 runs (28 atoms, 16 k-points, spin-polarised): from 63 s (bands at 3 k-points) to 13 min (bands at 15 k-points) on 16 vCPUs, summing to 18 min."]}}